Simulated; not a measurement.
{"material": "amorphous La₃₃Ta₂₉Ti₂₀Ge₁₈ oxide", "nominal_atomic_percent": {"Ge": 6.04, "La": 11.07, "O": 66.44, "Ta": 9.73, "Ti": 6.71}, "how_its_cells_were_made": "The learned potential PET-MAD-S 1.6 cooled 6 melts of about 99 atoms (starting temperature 3900 to 4300 K) at 85 to 96 K/ps, with its pressure corrected to DFT's, to 45% of their starting temperature, and then to 300 K in a few ps. VASP, in r²SCAN+rVV10 without spin, then relaxed each glass's atoms and volume at 0 K. Springs kept the hot anions from pairing. So fast a quench leaves more disorder than a real glass has, and the composition may really crystallise or unmix.", "cell": "Number 4 of 6. One cell's values scatter about the glass's.", "atoms_in_the_cell": {"Ge": 6, "La": 11, "O": 65, "Ta": 9, "Ti": 7}, "structure": {"method": "A learned potential's quench, last relaxed in r²SCAN+rVV10 by our DFT code.", "cubic_cell_side_angstrom": 11.208, "positions_angstrom": {"Ge": [[3.79, 0.34, 7.13], [7.99, 3.9, 10.46], [1.53, 10.13, 3.33], [1.6, 6.0, 1.51], [7.07, 5.25, 2.93], [10.69, 5.63, 10.72]], "La": [[3.93, 5.52, 3.54], [6.82, 4.47, 6.97], [5.38, 1.09, 1.02], [9.36, 10.83, 3.5], [1.04, 9.76, 6.48], [0.05, 9.37, 0.26], [2.93, 3.62, 9.26], [6.2, 7.86, 5.0], [7.99, 8.11, 0.53], [10.17, 7.25, 3.95], [5.22, 9.34, 9.29]], "O": [[6.13, 9.36, 6.95], [3.19, 9.97, 7.4], [2.72, 4.4, 7.12], [6.79, 0.51, 10.17], [7.8, 2.57, 0.33], [0.89, 7.54, 5.89], [0.07, 5.07, 1.05], [4.98, 10.0, 0.65], [3.03, 1.36, 1.53], [1.16, 0.19, 10.69], [10.32, 1.39, 0.2], [2.39, 10.72, 4.68], [7.67, 0.55, 7.3], [2.81, 6.9, 8.0], [3.4, 6.54, 1.39], [4.88, 0.41, 8.5], [9.56, 1.82, 4.09], [2.25, 4.4, 2.18], [0.36, 2.61, 2.28], [9.68, 8.83, 2.07], [4.88, 2.58, 10.35], [0.85, 8.59, 9.15], [2.66, 1.66, 7.05], [0.14, 9.38, 4.12], [4.01, 3.22, 4.76], [9.79, 7.1, 10.79], [0.12, 0.09, 8.28], [2.41, 9.21, 2.07], [0.2, 2.95, 8.36], [0.88, 5.6, 9.59], [5.78, 1.54, 3.18], [3.36, 8.39, 10.5], [6.48, 6.75, 7.18], [9.32, 1.27, 9.16], [7.9, 6.76, 2.68], [9.17, 10.12, 10.69], [7.26, 8.23, 9.33], [7.86, 0.1, 1.56], [1.07, 2.66, 4.78], [10.06, 11.03, 5.97], [7.04, 2.78, 5.28], [7.28, 10.19, 4.64], [2.02, 4.87, 4.83], [5.59, 7.48, 0.31], [10.26, 4.67, 4.05], [3.95, 5.44, 10.21], [4.98, 0.54, 5.77], [8.02, 3.83, 2.96], [9.69, 4.3, 10.05], [3.69, 6.84, 5.44], [5.17, 2.92, 7.66], [4.93, 8.08, 2.93], [0.57, 11.1, 2.15], [9.26, 9.23, 7.88], [8.5, 7.7, 5.78], [0.28, 5.27, 6.83], [1.21, 7.27, 0.31], [8.97, 5.93, 8.06], [9.16, 3.77, 6.44], [1.32, 2.65, 10.71], [7.04, 5.33, 10.81], [0.99, 6.4, 3.1], [5.64, 4.93, 1.88], [7.39, 3.27, 8.94], [6.24, 5.47, 4.5]], "Ta": [[8.13, 7.55, 7.72], [2.01, 7.32, 9.65], [2.14, 6.23, 6.31], [8.5, 0.64, 11.12], [4.06, 8.5, 1.35], [9.43, 11.06, 7.68], [1.29, 1.46, 1.08], [0.72, 4.03, 3.46], [0.01, 1.5, 9.61]], "Ti": [[8.87, 3.29, 4.53], [5.28, 5.72, 0.17], [5.47, 2.1, 4.74], [10.31, 4.42, 7.72], [6.63, 10.83, 6.14], [5.92, 1.99, 9.02], [2.49, 3.12, 5.81]]}}, "density": {"method": "The volume that VASP's r²SCAN+rVV10 gave after the learned potential's quench.", "known_error": "It was 4% from the measured density (root mean square) in 45 oxide glasses and dense films.", "g_per_cm3": 5.86}, "thermal_conductivity": {"method": "Calculated by the harmonic theory of Allen and Feldman, in r²SCAN+rVV10 without spin, by our plane-wave PAW DFT code. That relaxed the cell's atoms again at its volume, to 0.003 eV/Å, and found its force constants by perturbation theory, at 500 eV and Γ. They were interpolated to 4×4×4 wavevectors, with the long-ranged forces of the Born charges. A mode's diffusivity sums its couplings to the others by the heat flux, and we gave that sum's delta function a Gaussian's standard deviation of 1 meV, which is four spacings of the lower half of the modes. The modes have Bose–Einstein statistics, and the structure is frozen at every temperature. Anharmonicity, the long free paths of sound waves, any electrons' heat and a film's interfaces are left out.", "known_error": "It usually reads low, and it failed its check on films. For about 55 bulk oxide glasses at room temperature, it gave a median 0.8 of the measured value, and 0.65 to 1.1 for eight in ten. About a quarter of those were measured as diffusivities, which we multiplied by our own heat capacities. For 19 oxide and nitride films the median was 0.8 too, but that range was 0.5 to 1.6, and it predicted the changes between one laboratory's films no better than assuming none. In–Zn and In–Ga–Zn oxides read 0.45 to 0.75, and no oxide of Hf or Zr could be checked. Other temperatures are nearly unchecked, and the cold values can be much lower still, as Si₃N₄'s was at 100 K.", "cautions": ["Some of these results are doubtful; see the notes after them."], "at_300_k_w_per_m_k": 0.665, "along_x_y_and_z_at_300_k_w_per_m_k": [0.704, 0.625, 0.666], "by_temperature_w_per_m_k": {"100 K": 0.371, "150 K": 0.484, "200 K": 0.565, "250 K": 0.623, "300 K": 0.665, "400 K": 0.719, "500 K": 0.751, "600 K": 0.77}, "notes_on_the_results": {"cautions": ["In this cell, some interpolated modes away from Γ are imaginary, and are left out."]}}, "dielectric_response": {"method": "Perturbation theory in r²SCAN+rVV10 by our DFT code, on a shifted 2×2×2 mesh, with the ions' part from the harmonic modes at Γ. One soft mode can dominate that part in a cell.", "known_error": "These weren't themselves checked against measurements. In 356 oxide cells both constants were a median 2% above those of a method in VASP, whose static constant erred by about 25% against measured oxides. That one was 1.6 to 1.8 times too high for five of nine films with much La or Zr, and only 0.4 to 0.6 of the four highest measured constants, those of Nb₂O₅, SrTa₂O₆, LaLuO₃ and a bismuth borate.", "electronic_dielectric_constant": 3.97, "static_dielectric_constant": 16.1, "mean_born_charges_e": {"Ge": 3.54, "La": 4.29, "O": -2.29, "Ta": 5.6, "Ti": 4.27}}, "run_times": ["r²SCAN+rVV10 relaxation, perturbation theory with a field and Allen–Feldman sums in our DFT code (98 atoms): 617 s on 16 vCPUs (AMD EPYC)."]}